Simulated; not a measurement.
{"formula": "BiCuO2", "space_group": "Immm", "property": "orbital make-up of the electronic states", "method": {"name": "r²SCAN, with Löwdin's projections of the states", "program": "our DFT code", "known_error": "In our tests on 61 crystals, our DFT code and VASP agreed within 0.05 eV on a centre and 1 point on a share nine times in ten, but another choice of orbitals often changes a share by 10 to 60% of itself, and typically moves a centre by 0.1 eV, or by 0.3 for an early metal's d and 0.7 for a metal's p."}, "notes": ["Our DFT code projects the states on free atoms' orbitals, made orthogonal by Löwdin's method, and our own script averages over energy, so counts and shares are approximate.", "A shell's centre is the mean energy of the middle 80% of its filled states, over all its element's atoms, and its marks are the means around their 10% and 90% points. Its count includes its share of the bonds, so a formally empty shell has one too.", "What a shell has below the lowest energy that is counted, as in the 2s bands of N, O and F, is left out, so its count can be short.", "Energies are from the valence-band top, and states are counted down to −12 eV, or −17 for Bi 6s. A shell may have gaps between its marks, so its centre is a mean and needn't be a level. Weight in a distant band can pull a mark far out, and the centre too.", "The shares of the highest filled and the lowest empty state are means over any states that are degenerate with them. Those within 0.3 eV can differ, since a flatter band nearby can outweigh that state.", "The rest of the states lies in shells that aren't named, such as most elements' outer s, or in no orbital, as between the atoms. Most metals' empty p shells aren't projected on, so their neighbours' counts and shares take in part of that weight.", "These states are calculated without spin–orbit coupling, which would split Bi 6p.", "The remaining notes are on the crystal's structure and ground state.", "r²SCAN binds monovalent Cu in oxides too weakly against divalent Cu and the metal, by about 0.1 eV for each Cu atom in our test against measurement. So it makes Cu₂O unstable against CuO and Cu, though the real one is stable.", "r²SCAN puts Cu's and Ag's filled d levels too high, so such a compound's gap is typically 0.8 to 1.5 eV too narrow, and can close."], "caution": "The crystal's structure or ground state is in some doubt; see the notes after the results.", "structure": {"cell": {"a": 3.999, "b": 5.915, "c": 11.15}, "sites": [["Bi", "4i", 0, 0, 0.3053], ["Cu", "4g", 0, 0.2204, 0], ["O", "8l", 0, 0.2518, 0.162]], "relaxed_in": "r²SCAN", "starting_structure": "a calculated one from the Alexandria database"}, "values": {"filled_shells": {"Bi 6s": {"electrons_per_atom": 1.8, "centre_eV": -9.34, "lower_mark_eV": -11.1, "upper_mark_eV": -2.1}, "Bi 6p": {"electrons_per_atom": 1.4, "centre_eV": -4.63, "lower_mark_eV": -6.2, "upper_mark_eV": -1.3}, "Cu 3d": {"electrons_per_atom": 9.6, "centre_eV": -1.74, "lower_mark_eV": -3.8, "upper_mark_eV": -0.7}, "O 2p": {"electrons_per_atom": 5.1, "centre_eV": -3.95, "lower_mark_eV": -6.6, "upper_mark_eV": -1.2}}, "shares_within_0.3_eV_of_the_valence_band_top_percent": {"Cu 3d": 66, "O 2p": 21, "Bi 6p": 1, "the rest": 13}, "shares_within_0.3_eV_of_the_conduction_band_bottom_percent": {"Bi 6p": 52, "Cu 3d": 9, "O 2p": 7, "Bi 6s": 3, "the rest": 29}, "shares_of_the_highest_filled_state_percent": {"Cu 3d": 65, "O 2p": 24, "the rest": 11}, "shares_of_the_lowest_empty_state_percent": {"Bi 6p": 55, "Cu 3d": 9, "O 2p": 4, "Bi 6s": 2, "the rest": 31}}, "ground_state": {"method": "r²SCAN", "program": "our DFT code", "energy_above_hull_meV_per_atom": 95, "magnetic_order": "none"}, "notes_on_the_results": {"notes": ["The remaining notes are on the crystal's structure and ground state.", "Another structure of this formula, one from the Materials Project in space group P2_1/m, lies 46 meV per atom below the crystal."]}, "run_times": {"this_property": ["Our DFT code, r²SCAN single point with density of states (8 atoms, 8×8×8 k-mesh, 15×15×15 k-mesh for the density of states): 21 s on 16 vCPUs (AMD EPYC)."]}}